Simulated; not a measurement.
{"formula": "SrCa3Ge2", "space_group": "Pmc2_1", "property": "point defect", "of": {"defect": "Ho on Ca's site", "site": ["Ca", "2a", 0, 0.33, 0.3693]}, "method": {"name": "HSE06 supercell at one k-point, with the atoms held where r²SCAN left them after a search in PBEsol, and corrected for its size, with the 4f electrons of Ho held in the core, as many as Ho³⁺ has", "program": "VASP 6.6.1, with our DFT code for the band gap and the permittivities, and pydefect 0.10.1 for the correction", "known_error": "This sort of defect wasn't checked systematically, but donors' levels deeper than 0.1 eV were 0.3 eV from measured ones on average, and anion vacancies' 0.5 eV; any level at which the 4f shell of Ho gains or loses an electron is missing, and so is any charge that needs one."}, "notes": ["Charges from +1 to −1 were calculated, in a supercell of 48 atoms whose images lie 12.0 Å apart. There, at one mean-value k-point, away from Γ, VASP relaxed twelve defect structures with PBEsol, and then, with r²SCAN, the best at each charge that the defect held. A relaxation stops, often at its first step in the second functional, once it is predicted to gain under 4 meV more in the first or 8 meV in the second, and that gain is counted. One that runs out of steps may have up to 50 meV left. The size correction (after Kumagai and Oba) uses a static permittivity of 23 to 26 by axis. Of three sites it is on the one that is lowest at a charge of +1, by 0.08 and 0.46 eV in PBEsol. Its other charges were started only there, and on another site its levels may differ.", "Only the nearest neighbours are listed, so longer bonds may be left out.", "A shallow level's depth isn't the hybrid's own, since the model takes its mass and permittivity from the study in r²SCAN."], "caution": "Some of these results are doubtful; see the notes after them.", "structure": {"cell": {"a": 4.894, "b": 9.051, "c": 7.909}, "sites": [["Sr", "2a", 0, 0.071, 0], ["Ca", "2a", 0, 0.33, 0.3693], ["Ca", "2b", 0.5, 0.1798, 0.6684], ["Ca", "2b", 0.5, 0.4262, 0.0429], ["Ge", "2a", 0, 0.3563, 0.7557], ["Ge", "2b", 0.5, 0.1489, 0.2795]], "relaxed_in": "r²SCAN", "starting_structure": "a calculated one from the Alexandria database"}, "values": {"host_band_gap_eV": 0.82, "stable_charges": [1, 0], "transition_levels": [{"charges": "+1/0", "above_valence_band_eV": 0.82, "below_conduction_band_eV": 0.0, "kind": "shallow donor"}]}, "ground_state": {"method": "r²SCAN", "program": "our DFT code", "energy_above_hull_meV_per_atom": 6, "magnetic_order": "none"}, "notes_on_the_results": {"notes": ["VASP then ran HSE06 on two of the defect's structures and on the perfect cell, with the atoms held. Those are the states that were stable in r²SCAN or might become so, and the hybrid hasn't tested any other charge. The valence-band top is the perfect cell's highest level, moved by r²SCAN's step from its k-point to the true top, and the gap of 0.8 eV is HSE06's by our DFT code.", "As the Fermi level rises through the gap, the defect's charge goes from +1 to 0. (+1/0) is shallow: no deeper state of its electron was found, and a hydrogen-like model with a calculated band mass of 0.28 free-electron masses binds it by under 0.01 eV. No negative state was found to be stable in the gap.", "Counting from the valence-band top, the study from r²SCAN's energies, in the same gap, has (+1/0) shallow, under 0.01 eV from the conduction-band bottom by a hydrogen-like model.", "At a charge of +1, it has 4 Ge at 2.89 to 2.93 Å and 2 Ca at 3.57 Å, where Ca had 4 Ge at 2.98 to 3.07 Å and 2 Ca at 3.57 Å.", "The 4f electrons of Ho are held in the core, so any band edge, level or trapping that they would bring is left out. At a charge of −1 the extra electrons spread widely from each of the search's usual starting structures that settled in PBEsol, whose conduction band lies too low. So four distorted starting structures were relaxed again at a k-point where that band lies 0.18 eV higher. None gave a settled structure with those electrons localised in the gap. A DX centre isn't ruled out.", "The remaining notes are on the crystal's structure and ground state.", "At its size, the gap in r²SCAN is typically 20 to 40% too narrow, by our tests, and can be under half the real one."]}, "run_times": {"this_property": ["Our DFT code, r²SCAN single point (12 atoms, 45 k-points): 31 s on 4 vCPUs (Intel Xeon).", "Our DFT code, HSE06 single point with band energies (12 atoms, 54 k-points, bands at 2 k-points): 3.1 min on 16 vCPUs (AMD EPYC).", "Our DFT code, r²SCAN single point with band energies (12 atoms, 72 k-points, bands at 4 k-points): 28 s on 4 vCPUs (Intel Xeon).", "Our DFT code, r²SCAN DFPT Γ-point phonons, permittivity and Born charges with their ground state (12 atoms, 108 k-points, further k-points of its own for the field's response): 2.1 min on 16 vCPUs (AMD EPYC).", "pydefect, finite-size charge corrections, 12 runs: 2 to 3 s each on 4 vCPUs (AMD EPYC), summing to 30 s.", "Its runs, timed or not, include those on the perfect crystal, and the semilocal search for the defect's structures."]}}